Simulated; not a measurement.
{"formula": "Ca2Pd6Zn9", "space_group": "P6/mmm", "property": "relaxed structure and formation energy", "method": {"name": "r²SCAN", "program": "dft", "known_error": "On alloys and other crystals with few anions or none in our tests, it missed measured formation enthalpies by 0.05 eV per atom and volumes by 1.5% on average. Its competing phases and elements may have used any of our builds. Put on one zero, their energies agreed within 0.13 meV per atom in nine of ten, but about one magnetic run in fifty ended in another state."}, "notes": ["A learned potential took the relaxation's first steps, and DFT finished it. No distortion of lower symmetry was looked for, except any that an order of spins or orbitals brings, so the crystal may be unstable against one.", "The hull is built from a list of measured and predicted phases of these elements, in the same method. Most of those were relaxed by a learned potential and then loosely by DFT, which in a few left the potential's cell as it was.", "In our tests the cohesive energies of 22 transition metals missed by 0.4 eV per atom on average, and a compound carries its elements' errors in proportion.", "The states at the Fermi level are averaged over about 0.1 eV.", "A label such as Pd1 counts that element's sites, in the structure's order.", "The formation energy is relative to fcc Ca, fcc Pd (ferromagnetic in r²SCAN, unlike the real metal; the moments lower that metal by about 10 meV per Pd atom) and hcp Zn.", "Our list of phases has no other structure of this formula, so none was compared."], "structure": {"cell": {"a": 5.362, "c": 12.313}, "sites": [["Ca", "2e", 0, 0, 0.3282], ["Pd", "2c", "1/3", "2/3", 0], ["Pd", "4h", "1/3", "2/3", 0.33], ["Zn", "3g", 0.5, 0, 0.5], ["Zn", "6i", 0.5, 0, 0.1622]], "relaxed_in": "r²SCAN", "before_relaxation": {"source": "a calculated one from the Alexandria database", "space_group": "P6/mmm", "cell": {"a": 5.433, "c": 12.454}, "sites": [["Ca", "2e", 0, 0, 0.3307], ["Pd", "2c", "1/3", "2/3", 0], ["Pd", "4h", "1/3", "2/3", 0.3304], ["Zn", "3g", 0.5, 0, 0.5], ["Zn", "6i", 0.5, 0, 0.1625]]}}, "values": {"formation_energy_eV_per_atom": -0.467, "energy_above_hull_meV_per_atom": 103, "cohesive_energy_eV_per_atom": 2.94, "band_gap_eV": 0.0, "states_at_fermi_level_per_eV_per_atom": 0.31, "unenhanced_sommerfeld_coefficient_mJ_per_K2_per_mol_of_atoms": 0.74, "density_g_per_cm3": 7.08, "volume_Å3_per_atom": 18.03, "magnetic_order": "none", "dimensions_of_bonding": 3, "is_polar": false, "nearest_neighbours_Å": {"Pd–Zn": 2.53, "Ca–Pd": 3.1}, "neighbours": {"Ca": "6 Pd at 3.10 Å and 12 Zn (6 at 3.37 and 6 at 3.42 Å)", "Pd1": "6 Zn at 2.53 Å and 3 Pd at 3.10 Å", "Pd2": "6 Zn (3 at 2.58 and 3 at 2.60 Å), 3 Pd at 3.10 Å and 3 Ca at 3.10 Å", "Zn1": "4 Pd at 2.60 Å, 4 Zn at 2.68 Å and 4 Ca at 3.42 Å [distorted icosahedron]", "Zn2": "4 Pd (2 at 2.53 and 2 at 2.58 Å), 4 Zn at 2.68 Å and 2 Ca at 3.37 Å"}, "lowest_mixture_of_other_formulas": [{"formula": "CaPd2Zn3", "space_group": "P6/mmm", "share_of_atoms": 0.706, "formation_energy_eV_per_atom": -0.596, "structure_is_by_analogy": true}, {"formula": "PdZn", "space_group": "P4/mmm", "share_of_atoms": 0.176, "formation_energy_eV_per_atom": -0.596, "structure_is_from": "the Materials Project"}, {"formula": "PdZn3", "space_group": "I4/mmm", "share_of_atoms": 0.118, "formation_energy_eV_per_atom": -0.376, "structure_is_from": "the Materials Project"}], "energy_above_that_mixture_meV_per_atom": 103}, "notes_on_the_results": {"notes": ["No lower state came from starting with parallel spins."]}, "run_times": {"relaxation_and_ground_state": ["The learned potential PET-MAD, first guess at the structure, which DFT may not use (17 atoms): 11 s on 4 vCPUs (AMD EPYC).", "r²SCAN single point, 5 runs (17 atoms): from 25 s (147 k-points, light settings) to 62 s (324 k-points) on 4 vCPUs (Intel Xeon), summing to 3.2 min.", "r²SCAN relaxation, 2 runs (17 atoms, 4 steps): 13 s (147 k-points) and 23 s (324 k-points) on 16 vCPUs (Intel Xeon).", "r²SCAN single point with band energies (17 atoms, 256 k-points, bands at 76 k-points): 20 s on 16 vCPUs (Intel Xeon).", "Together these used 29 vCPU-minutes."]}}